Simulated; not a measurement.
{"formula": "Ir2Si", "space_group": "Fm-3m", "property": "orbital make-up of the electronic states", "method": {"name": "r²SCAN, with Löwdin's projections of the states", "program": "our DFT code", "known_error": "In our tests on 61 crystals, our DFT code and VASP agreed within 0.05 eV on a centre and 1 point on a share nine times in ten, but another choice of orbitals often changes a share by 10 to 60% of itself, and typically moves a centre by 0.1 eV, or by 0.3 for an early metal's d and 0.7 for a metal's p."}, "notes": ["Our DFT code projects the states on free atoms' orbitals, made orthogonal by Löwdin's method, and our own script averages over energy, so counts and shares are approximate.", "A shell's centre is the mean energy of the middle 80% of its filled states, over all its element's atoms, and its marks are the means around their 10% and 90% points. Its count includes its share of the bonds, so a formally empty shell has one too.", "Energies are from the Fermi level, and states are counted down to −12 eV, or −17 for Si 3p. A shell may have gaps between its marks, so its centre is a mean and needn't be a level. Weight in a distant band can pull a mark far out, and the centre too.", "Densities of states are of both spins, and are converged to about 5%, except beside narrow peaks and in dips. Those at the Fermi level are averaged over about 0.1 eV, so beside a steep edge they take in its tail.", "The rest of the states lies in shells that aren't named, such as most elements' outer s, or in no orbital, as between the atoms. Most metals' empty p shells aren't projected on, so their neighbours' counts and shares take in part of that weight.", "These states are calculated without spin–orbit coupling, which would split Ir 5d."], "structure": {"cell": {"a": 5.61}, "sites": [["Ir", "8c", 0.25, 0.25, 0.25], ["Si", "4a", 0, 0, 0]], "relaxed_in": "r²SCAN", "starting_structure": "a calculated one from the Alexandria database"}, "values": {"filled_shells": {"Ir 5d": {"electrons_per_atom": 8.1, "centre_eV": -2.95, "lower_mark_eV": -5.9, "upper_mark_eV": -0.6}, "Si 3p": {"electrons_per_atom": 2.7, "centre_eV": -5.0, "lower_mark_eV": -6.9, "upper_mark_eV": -2.0}}, "states_at_the_fermi_level_per_eV_per_atom": 0.78, "mean_states_per_eV_per_atom_in_ranges_from_the_fermi_level": {"−1.5 to 0 eV": 1.03, "−0.3 to 0 eV": 0.96, "0 to 0.3 eV": 0.63, "0 to 1.5 eV": 0.32}, "shares_at_the_fermi_level_percent": {"Ir 5d": 79, "Si 3p": 9, "the rest": 12}, "states_at_the_fermi_level_per_eV_per_atom_of_its_element": {"Ir 5d": 0.93, "Si 3p": 0.22}}, "ground_state": {"method": "r²SCAN", "program": "our DFT code", "energy_above_hull_meV_per_atom": 31, "magnetic_order": "none"}, "notes_on_the_results": {"notes": ["Within 1.5 eV of the Fermi level the density of states, per eV and atom and averaged over about 0.1 eV, is highest (1.41) at −1.40 eV. It stays above half of that from −2.58 to +0.13 eV, which reaches beyond those 1.5 eV. Within 1.5 eV of the Fermi level it is lowest (0.17) at the upper end of that range."]}, "run_times": {"this_property": ["Our DFT code, r²SCAN single point with density of states (3 atoms, 11×11×11 k-mesh, 20×20×20 k-mesh for the density of states): 6 s on 4 vCPUs (AMD EPYC)."]}}